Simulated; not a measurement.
{"formula": "CaCu2O4", "space_group": "I4_1/a", "property": "point defect", "of": {"defect": "O vacancy"}, "method": {"name": "DD-RSH-CAM supercell at one k-point, with the atoms held where r²SCAN left them after a search in PBEsol, and corrected for its size", "program": "VASP 6.6.1, with our DFT code for the band gap and the permittivities, and pydefect 0.10.1 for the correction", "known_error": "Seven anion vacancies' levels were 0.2 eV from measured ones on average."}, "notes": ["Charges from +2 to 0 were calculated, in a supercell of 84 atoms whose images lie 10.2 Å apart. There, at one mean-value k-point, away from Γ, VASP relaxed seven defect structures with PBEsol, and then, with r²SCAN, the best at each charge that the defect held. A relaxation stops, often at its first step in the second functional, once it is predicted to gain under 4 meV more in the first or 8 meV in the second, and that gain is counted. One that runs out of steps may have up to 50 meV left. The size correction (after Kumagai and Oba) uses a static permittivity of 10.1 to 14.5 by axis.", "The remaining notes are on the crystal's structure and ground state.", "In our tests on oxides and fluorides of Cu or Ag that is beyond divalent, the gap in r²SCAN was typically 45 to 65% narrower than HSE06's, which may itself be too wide."], "caution": "Some of these results are doubtful; see the notes after them.", "values": {"host_band_gap_eV": 2.97, "stable_charges": null, "transition_levels": [{"charges": "+1/0", "above_valence_band_eV": null, "below_conduction_band_eV": null}]}, "structure": {"origin_choice": 2, "cell": {"a": 5.706, "c": 9.391}, "sites": [["Ca", "4a", 0, 0.25, 0.125], ["Cu", "8d", 0, 0, 0.5], ["O", "16f", 0.1423, 0.0246, 0.3257]], "relaxed_in": "r²SCAN", "starting_structure": "a calculated one from the Materials Project"}, "ground_state": {"method": "r²SCAN", "program": "our DFT code", "energy_above_hull_meV_per_atom": 0, "magnetic_order": "none"}, "notes_on_the_results": {"notes": ["VASP then ran DD-RSH-CAM on three of the defect's structures and on the perfect cell, with the atoms held. Those are the states that were stable in r²SCAN or might become so, and the hybrid hasn't tested any other charge. The valence-band top is the perfect cell's highest level, moved by r²SCAN's step from its k-point to the true top, and the gap of 3.0 eV is DD-RSH-CAM's by our DFT code. DD-RSH-CAM's share of exact exchange falls from 100% at short range to 12% at long range, which is the inverse of the crystal's electronic permittivity, and is half way between at 0.3 Å. In our tests DD-RSH-CAM gives Cu₂O its measured gap, but makes those of CuCl, CuBr and CuI 0.5 to 0.8 eV too wide.", "As the Fermi level rises through the gap, the defect's charge seems to go from +1 to 0. (+1/0) isn't settled: at a charge of 0, a further electron may well be held like the one before it, but this method can't show by how much. It isn't known whether the defect can turn negative.", "Counting from the valence-band top, the study from r²SCAN's energies, in HSE06's gap of 2.3 eV, has (+2/+1) at 0.72 eV; (+1/0) at 1.76 eV. That puts (+2/+1) 1.55 eV and (+1/0) 0.51 eV below HSE06's conduction-band bottom.", "At a charge of +1, with one unpaired electron, its 2 nearest Cu (at first 1.83 Å away) move about 0.1 Å outwards.", "At a charge of +1, DD-RSH-CAM leaves a force of 1.6 eV/Å, net of any in the perfect cell, on an atom, so that state might gain up to some tenths of an eV by relaxing.", "At a charge of +1 the host's own atoms have taken moments in the hybrid, which the runs without spin lack. That can make it far too stable, so these levels and energies can't be trusted.", "These further numbers aren't settled. By DD-RSH-CAM's own states, at +2, +1 and 0, (+1/0) lies 2.39 eV inside the conduction band. A level so far inside a band says little of the defect, since one of its two states is then far from the lowest at its charge.", "The remaining notes are on the crystal's structure and ground state.", "Learned potentials relaxed some other structures of this formula and put them higher, and DFT didn't calculate them, so one may still be lower."]}, "run_times": {"this_property": ["Our DFT code, r²SCAN DFPT permittivity and Born charges with their ground state (14 atoms, 144 k-points, further k-points of its own for the field's response): 11 s on 16 vCPUs (AMD EPYC).", "Our DFT code, RPA@r²SCAN dielectric matrix at one q-point with its ground state (14 atoms, 4 k-points, 638 empty bands, 150 eV screening cutoff): 12 s on 16 vCPUs (AMD EPYC).", "Our DFT code, DD-RSH-CAM single point (14 atoms, 5×5×5 k-mesh): 90 s on 16 vCPUs (AMD EPYC).", "Our DFT code, DD-RSH-CAM's screened stand-in single point with band energies (14 atoms, 5×5×5 k-mesh, bands at 2 k-points): 1.9 min on 16 vCPUs (AMD EPYC).", "Our DFT code, r²SCAN single point (14 atoms, 4×4×4 k-mesh): 4 s on 4 vCPUs (AMD EPYC 9R45).", "Our DFT code, HSE06 single point with band energies (14 atoms, 5×5×5 k-mesh, bands at 2 k-points): 71 s on 16 vCPUs (AMD EPYC).", "Our DFT code, r²SCAN single point with band energies (14 atoms, 5×5×5 k-mesh, bands at 4 k-points): 27 s on 4 vCPUs (AMD EPYC 7571).", "Our DFT code, r²SCAN DFPT Γ-point phonons, permittivity and Born charges with their ground state (14 atoms, 144 k-points, further k-points of its own for the field's response): 92 s on 16 vCPUs (AMD EPYC).", "pydefect, finite-size charge corrections, 8 runs: 3 to 4 s each on 4 vCPUs, summing to 25 s.", "Its runs, timed or not, include those on the perfect crystal, and the semilocal search for the defect's structures."]}}